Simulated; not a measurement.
{"formula": "CdInPS", "space_group": "R3m", "property": "point defect", "of": {"defect": "P on S's site"}, "method": {"name": "HSE06 supercell at one k-point, with the atoms held where r²SCAN+rVV10 left them after a search in PBEsol, and corrected for its size", "program": "VASP 6.6.1, with our DFT code for the band gap and the permittivities, and pydefect 0.10.1 for the correction"}, "notes": ["Charges from +3 to −1 were calculated, in a supercell of 48 atoms whose images lie 11.0 Å apart. There, at one mean-value k-point, away from Γ, VASP relaxed 16 defect structures with PBEsol, and then, with r²SCAN+rVV10, the best at each charge that the defect held. A relaxation stops, often at its first step in the second functional, once it is predicted to gain under 4 meV more in the first or 8 meV in the second, and that gain is counted. One that runs out of steps may have up to 50 meV left. The size correction (after Kumagai and Oba) uses a static permittivity of 10.6 to 10.8 by axis.", "Only the nearest neighbours are listed, so longer bonds may be left out.", "The remaining notes are on the crystal's structure and ground state.", "The gap in r²SCAN+rVV10 is typically 20 to 30% too narrow, by our tests."], "caution": "Some of these results are doubtful; see the notes after them.", "structure": {"cell": {"a": 4.148, "c": 20.371}, "sites": [["Cd", "3a", 0, 0, 0], ["In", "3a", 0, 0, 0.4966], ["P", "3a", 0, 0, 0.1242], ["S", "3a", 0, 0, 0.6208]], "relaxed_in": "r²SCAN+rVV10", "starting_structure": "a calculated one, made by putting other elements into a structure from the Materials Project or the Crystallography Open Database and relaxing it with the learned potential PET-OMat"}, "values": {"host_band_gap_eV": 1.58, "stable_charges": [0, -1], "transition_levels": [{"charges": "0/-1", "above_valence_band_eV": null, "below_conduction_band_eV": null}]}, "ground_state": {"method": "r²SCAN+rVV10", "program": "our DFT code", "energy_above_hull_meV_per_atom": 12, "magnetic_order": "none"}, "notes_on_the_results": {"notes": ["VASP then ran HSE06 on three of the defect's structures and on the perfect cell, with the atoms held. Those are the states that were stable in r²SCAN or might become so, and the hybrid hasn't tested any other charge. The valence-band top is the perfect cell's highest level, moved by r²SCAN's step from its k-point to the true top, and the gap of 1.6 eV is HSE06's by our DFT code.", "A carrier is widely spread in the hybrid. In so small a cell its exchange with itself and the size correction then make its level too deep, so that isn't settled. In our tests such acceptors came out 0.15 to 0.35 eV deeper than measured.", "As the Fermi level rises through the gap, the defect's charge goes from 0 to −1. (0/−1) isn't settled, and came out 0.26 eV above the valence-band top and 1.32 eV below the conduction-band bottom. No positive state was found to be stable in the gap (though the crossing (+1/0) lies only 0.10 eV inside the valence band).", "Counting from the valence-band top, the study from r²SCAN+rVV10's energies, in the same gap, has (0/−1) at 0.12 eV.", "At a charge of −1, it has 1 In at 2.47 Å and 3 Cd at 2.49 Å, where S had 1 In at 2.53 Å and 3 Cd at 2.57 Å. At a charge of 0, with one unpaired electron and 37% of the atoms' spin on three P, it has 3 Cd at 2.50 Å and 1 In at 2.50 Å, where S had 1 In at 2.53 Å and 3 Cd at 2.57 Å.", "At a charge of 0 a carrier has a wide orbital, which in so small a cell gains up to 0.11 eV too much by exchange with itself, so it may be bound that much less."], "on_the_method": {"known_error": "This sort of defect wasn't checked systematically, but donors' levels deeper than 0.1 eV were 0.3 eV from measured ones on average, and anion vacancies' 0.5 eV."}}, "run_times": {"this_property": ["Our DFT code, r²SCAN single point, 2 runs (4 atoms): 5 s (108 k-points) and 9 s (392 k-points) on 4 vCPUs (AMD EPYC).", "Our DFT code, r²SCAN single point with band energies, 2 runs (4 atoms, 108 k-points): 5 s (bands at 3 k-points) and 8 s (bands at 68 k-points) on 4 vCPUs (AMD EPYC).", "Our DFT code, HSE06 single point (4 atoms, 196 k-points): 12 s on 16 vCPUs (AMD EPYC).", "Our DFT code, r²SCAN single point with band energies (4 atoms, 196 k-points, bands at 4 k-points): 5 s on 4 vCPUs (AMD EPYC 9R45).", "Our DFT code, r²SCAN DFPT Γ-point phonons, permittivity and Born charges with their ground state (4 atoms, 256 k-points, 864-point k-mesh for the density and further k-points of its own for the field's response): 62 s on 4 vCPUs (Intel Xeon 6975P-C).", "pydefect, finite-size charge corrections, 20 runs: 2 to 4 s each on 4 vCPUs (AMD EPYC), summing to 55 s.", "Its runs, timed or not, include those on the perfect crystal, and the semilocal search for the defect's structures."]}}